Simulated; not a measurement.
{"formula": "La2ZrPt3Ge4", "space_group": "P-4m2", "property": "electric field gradients and quadrupole couplings", "method": {"name": "r²SCAN", "program": "dft", "known_error": "These runs use's own PAW data, which differ from the ground state's."}, "notes": ["The gradients are for atoms at rest. Vzz is the tensor's principal value of largest size. A coupling is the size of eQVzz/h, for the isotope's tabulated quadrupole moment Q (Stone, IAEA, INDC(NDS)-0833, 2021). A site's number counts its element's sites in the structure's order.", "Spin–orbit coupling is left out, which can move the gradients at and beside Pt. In our tests it moved some heavy elements' by next to nothing, and Bi's in Bi₂Se₃ by over half."], "caution": "Some of these results are doubtful; see the notes after them.", "values": {"sites": {"La": {"Vzz_1e21_V_per_m2": 4.78, "asymmetry": 0.62, "isotope": "139La", "quadrupole_coupling_size_MHz": 23.8, "highest_NQR_line_MHz": 4.9}, "Zr": {"Vzz_1e21_V_per_m2": 1.45, "asymmetry": 0.0, "isotope": "91Zr", "quadrupole_coupling_size_MHz": 6.19, "highest_NQR_line_MHz": 1.86}, "Pt1": {"Vzz_1e21_V_per_m2": 10.8, "asymmetry": 0.0, "Vzz_axis": "along c"}, "Pt2": {"Vzz_1e21_V_per_m2": 5.88, "asymmetry": 0.92, "Vzz_axis": "at right angles to c"}, "Ge1": {"Vzz_1e21_V_per_m2": -7.74, "asymmetry": 0.0, "isotope": "73Ge", "quadrupole_coupling_size_MHz": 36.7, "highest_NQR_line_MHz": 6.11}, "Ge2": {"Vzz_1e21_V_per_m2": -8.0, "asymmetry": 0.0, "isotope": "73Ge", "quadrupole_coupling_size_MHz": 37.9, "highest_NQR_line_MHz": 6.32}, "Ge3": {"Vzz_1e21_V_per_m2": -11.1, "asymmetry": 0.72, "isotope": "73Ge", "quadrupole_coupling_size_MHz": 52.4, "highest_NQR_line_MHz": 8.36}}}, "structure": {"cell": {"a": 4.333, "c": 10.855}, "sites": [["La", "2g", 0, 0.5, 0.2664], ["Zr", "1a", 0, 0, 0], ["Pt", "1b", 0.5, 0.5, 0], ["Pt", "2g", 0, 0.5, 0.617], ["Ge", "1c", 0.5, 0.5, 0.5], ["Ge", "1d", 0, 0, 0.5], ["Ge", "2g", 0, 0.5, 0.8506]], "relaxed_in": "r²SCAN", "starting_structure": "a calculated one from the Alexandria database"}, "ground_state": {"method": "r²SCAN", "program": "dft", "energy_above_hull_meV_per_atom": 71, "magnetic_order": "none"}, "notes_on_the_results": {"notes": ["By Löwdin's projections in the DFT code, Pt1's d orbitals hold 8.95 electrons, and dxy + dx²−y² − (dxz + dyz)/2 − dz² is −0.02, with z along the axis of Vzz; Pt2's d orbitals hold 8.94 electrons, and dxy + dx²−y² − (dxz + dyz)/2 − dz² is +0.03, with z along the axis of Vzz. These counts move charge from anions to cations, so they compare only between sites with like neighbours, and to about 0.03 electron. A positive imbalance makes Vzz more positive, but uneven p orbitals, which aren't counted, often outweigh it.", "The gradient at Pt1 and Pt2 is what is left of large parts that cancel.", "At La, Zr, Ge1, Ge2 and Ge3, a coarser mesh of k-points may change the gradient by up to a quarter, or by 0.04 × 10²¹ V/m² where it is small.", "We haven't compared a gradient at Pt1 and Pt2 with measurement, so the known error doesn't cover it.", "Where the asymmetry is near 1, Vzz's sign and axis say little."]}, "run_times": {"this_property": ["r²SCAN single point with electric field gradients (10 atoms, 1,960 k-points): 97 s on 4 vCPUs (Intel Xeon).", "r²SCAN single point with electric field gradients on a coarser k-mesh as a check (10 atoms, 968 k-points): 61 s on 4 vCPUs (Intel Xeon).", "r²SCAN single point (10 atoms, 432 k-points): 45 s on 4 vCPUs (AMD EPYC).", "Together these used 14 vCPU-minutes."]}}